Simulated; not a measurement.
{"formula": "FeIrAl2", "space_group": "P4/mmm", "property": "Mössbauer parameters", "of": {"nucleus": "193Ir"}, "method": {"name": "r²SCAN", "program": "dft", "known_error": "These runs use the DFT code's usual PAW data, as the ground state did."}, "notes": ["The hyperfine field rests on the calculated magnetic order, leaves out its orbital and dipolar parts, which can be as large, and isn't given as a value. It has hardly been tested at this nucleus, and may be several times off.", "Spin–orbit coupling is left out, which can move the gradients at and beside Ir. In our tests it moved some heavy elements' by next to nothing, and Bi's in Bi₂Se₃ by over half.", "The gradients are those of the magnetic state, whose order, uneven filling of the orbitals or slight distortion can give a site a gradient or an asymmetry that the structure's symmetry forbids.", "The remaining notes are on the crystal's structure and ground state.", "r²SCAN puts the magnetic metals Cr, Fe and Co too low in energy beside many of their compounds, so one that has been made can seem unstable, most of all where that element is among its competing phases.", "r²SCAN can give a metal moments that are too large, or that the real one lacks, and can choose the wrong order."], "values": {"sites": {"Ir": {"isomer_shift_mm_per_s": -0.13, "quadrupole_splitting_mm_per_s": 2.31, "Vzz_1e21_V_per_m2": 15.0, "asymmetry": 0, "Vzz_axis": "along c", "contact_hyperfine_field_T": null}}}, "structure": {"cell": {"a": 2.892, "c": 6.258}, "sites": [["Fe", "1a", 0, 0, 0], ["Ir", "1b", 0, 0, 0.5], ["Al", "2h", 0.5, 0.5, 0.2498]], "relaxed_in": "r²SCAN", "starting_structure": "a calculated one from the Alexandria database"}, "ground_state": {"method": "r²SCAN", "program": "dft", "energy_above_hull_meV_per_atom": 61, "magnetic_order": "antiferromagnetic"}, "notes_on_the_results": {"notes": ["The parameters are for atoms at rest. Velocities are for the γ ray of 73 keV. The splitting has the sign of eQVzz, for the ground level's tabulated quadrupole moment Q of +751 mb (Stone, IAEA, INDC(NDS)-0833, 2021).", "At Ir the calculation gives a contact hyperfine field of size 44.4 T.", "By Löwdin's projections in the DFT code, Ir's d orbitals hold 8.22 electrons, and dxy + dx²−y² − (dxz + dyz)/2 − dz² is −0.07, with z along the axis of Vzz. These counts move charge from anions to cations, so they compare only between sites with like neighbours, and to about 0.03 electron. A positive imbalance makes Vzz more positive, but uneven p orbitals, which aren't counted, often outweigh it.", "The isomer shift is against Ir metal, from the density at the nucleus by a straight line that is fitted to the measured shifts of 7 sites. So few sites make the known error itself unsure, and five of them are complex ions, which we calculated in salts of our own choice."]}, "run_times": {"this_property": ["r²SCAN single point with electric field gradients (8 atoms, 3,528 k-points, spin-polarised): 74 s on 4 vCPUs (Intel Xeon).", "r²SCAN single point with electric field gradients on a coarser k-mesh as a check (8 atoms, 1,694 k-points, spin-polarised): 55 s on 4 vCPUs (Intel Xeon).", "r²SCAN single point (8 atoms, 810 k-points, spin-polarised): 40 s on 4 vCPUs (AMD EPYC).", "Together these used 11 vCPU-minutes."]}}